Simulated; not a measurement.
{"material": "amorphous Hf₅₂Sc₂₄Si₁₇Al₇ oxynitride with 50% N", "nominal_atomic_percent": {"Al": 2.83, "Hf": 21.0, "N": 29.81, "O": 29.81, "Sc": 9.69, "Si": 6.87}, "how_its_cells_were_made": "The learned potential PET-MAD-S 1.6 cooled 6 melts of about 102 atoms (starting temperature 4300 to 4500 K) at 94 to 300 K/ps, with its pressure corrected to DFT's, to 45% of their starting temperature, and then to 300 K in a few ps. VASP, in r²SCAN+rVV10 without spin, then relaxed each glass's atoms and volume at 0 K. Springs kept the hot anions from pairing. So fast a quench leaves more disorder than a real glass has, and the composition may really crystallise or unmix.", "cells": 6, "density": {"method": "The volume that VASP's r²SCAN+rVV10 gave after the learned potential's quench.", "known_error": "It was 4% from the measured density (root mean square) in 45 oxide glasses and dense films.", "g_per_cm3": 7.21}, "thermal_conductivity": {"method": "Calculated by the harmonic theory of Allen and Feldman, in r²SCAN+rVV10 without spin, by our plane-wave PAW DFT code. That relaxed each cell's atoms again at its volume, to 0.003 eV/Å, and found its force constants by perturbation theory, at 500 eV and Γ. They were interpolated to 4×4×4 wavevectors, with the long-ranged forces of the Born charges. A mode's diffusivity sums its couplings to the others by the heat flux, and we gave that sum's delta function a Gaussian's standard deviation of 1.2 to 1.3 meV, which is four spacings of the lower half of the modes. The modes have Bose–Einstein statistics, and the structure is frozen at every temperature. Anharmonicity, the long free paths of sound waves, any electrons' heat and a film's interfaces are left out.", "known_error": "It usually reads low, and it failed its check on films. For about 55 bulk oxide glasses at room temperature, it gave a median 0.8 of the measured value, and 0.65 to 1.1 for eight in ten. About a quarter of those were measured as diffusivities, which we multiplied by our own heat capacities. For 19 oxide and nitride films the median was 0.8 too, but that range was 0.5 to 1.6, and it predicted the changes between one laboratory's films no better than assuming none. In–Zn and In–Ga–Zn oxides read 0.45 to 0.75, and no oxide of Hf or Zr could be checked. Other temperatures are nearly unchecked, and the cold values can be much lower still, as Si₃N₄'s was at 100 K.", "numerical_tests": "In tests on three to fourteen oxide cells each, other k-points, a higher cutoff or HSE06 moved the value at 300 K by under 2%. Twice the atoms moved Al₂O₃'s by 2%, and SiO₂'s by −1 ± 8%. VASP's force constants, with our own sum, agreed within 3% in two cells.", "cautions": ["Some of these results are doubtful; see the notes after them."], "at_300_k_w_per_m_k": 0.777, "its_standard_error_over_the_cells": 0.007, "by_cell_at_300_k_w_per_m_k": {"1": 0.756, "2": 0.788, "3": 0.78, "4": 0.764, "5": 0.807, "6": 0.769}, "thermal_diffusivity_at_300_k_mm2_per_s": 0.324, "by_temperature_w_per_m_k": {"100 K": 0.361, "150 K": 0.511, "200 K": 0.627, "250 K": 0.714, "300 K": 0.777, "400 K": 0.859, "500 K": 0.905, "600 K": 0.933}, "notes_on_the_results": {"cautions": ["In cells 1 and 5, some interpolated modes away from Γ are imaginary, and are left out."]}}, "minimum_thermal_conductivity": {"method": "Cahill and Pohl's formula, for comparison, with the speeds of sound from Voigt's averages of VASP's r²SCAN+rVV10 elastic constants. For those a learned potential proposed how the ions follow a strain.", "known_error": "For about 75 oxides and nitrides, the value at 300 K was a median 1.0 times the measured one, and 0.7 to 1.6 for eight in ten. Such cells' Young's moduli average about a fifth under the measured ones, so the speeds are probably a tenth low.", "longitudinal_and_transverse_speeds_km_per_s": [5.37, 2.85], "at_300_k_w_per_m_k": 1.0, "at_high_temperature_w_per_m_k": 1.2}, "thermodynamics": {"method": "Our harmonic sums over the same r²SCAN+rVV10 modes of our DFT code, at constant volume.", "known_error": "They weren't checked against measurements. They leave out anharmonicity, expansion, the glass transition and the configurational entropy.", "heat_capacity_j_per_g_k": {"100 K": 0.131, "150 K": 0.199, "200 K": 0.256, "250 K": 0.3, "300 K": 0.333, "400 K": 0.378, "500 K": 0.404, "600 K": 0.421}, "vibrational_entropy_at_300_k_j_per_k_and_mole_of_atoms": 18.1, "zero_point_energy_mev_per_atom": 76.5}, "vibrations": {"method": "Our sums over the same harmonic r²SCAN+rVV10 modes and Allen–Feldman diffusivities of our DFT code, with the cells pooled. A participation ratio is 1 where all atoms share a mode's energy equally.", "known_error": "They weren't checked against measurements. In four cells of various glasses, VASP's wavenumbers agreed within about 5 cm⁻¹ (root mean square). So small a cell describes the lowest band poorly, and overstates a localised mode's participation ratio.", "columns": ["per cent of the modes", "their mean diffusivity in mm²/s", "per cent of the conductivity at 300 K", "their mean participation ratio at Γ", "per cent of the infrared intensity at Γ, by the Born charges of every cell"], "by_wavenumber_per_cm": {"0 to 100": [8.2, 0.56, 19.6, 0.18, 0.8], "100 to 200": [16.6, 0.327, 22.5, 0.25, 4.2], "200 to 300": [14.1, 0.3, 16.3, 0.34, 11.8], "300 to 400": [14.0, 0.304, 14.6, 0.36, 17.4], "400 to 500": [13.0, 0.293, 11.3, 0.33, 18.0], "500 to 600": [11.3, 0.275, 7.8, 0.3, 17.6], "600 to 700": [8.0, 0.277, 4.5, 0.26, 8.8], "700 to 800": [6.1, 0.21, 2.1, 0.17, 7.8], "800 to 900": [4.6, 0.152, 0.9, 0.1, 6.5], "900 to 1000": [3.3, 0.107, 0.4, 0.06, 5.3], "1000 to 1100": [0.8, 0.067, 0.0, 0.03, 1.7]}}, "dielectric_response": {"method": "Perturbation theory in r²SCAN+rVV10 by our DFT code, on a shifted 2×2×2 mesh, with the ions' part from the harmonic modes at Γ. One soft mode can dominate that part in a cell, so these are medians over every cell.", "known_error": "These weren't themselves checked against measurements. In 356 oxide cells both constants were a median 2% above those of a method in VASP, whose static constant erred by about 25% against measured oxides. That one was 1.6 to 1.8 times too high for five of nine films with much La or Zr, and only 0.4 to 0.6 of the four highest measured constants, those of Nb₂O₅, SrTa₂O₆, LaLuO₃ and a bismuth borate.", "electronic_dielectric_constant": 5.35, "static_dielectric_constant": 22.1, "mean_born_charges_e": {"Al": 2.82, "Hf": 4.74, "N": -3.04, "O": -2.54, "Sc": 3.78, "Si": 3.3}}, "notes_on_the_results": {"remarks": ["1 of the 6 melts showed Bragg peaks at first, and ended amorphous only when cooled again, faster."]}, "run_times": ["r²SCAN+rVV10 relaxation, perturbation theory with a field and Allen–Feldman sums in our DFT code, 6 runs (99 to 104 atoms): 740 to 979 s each on 16 vCPUs (AMD EPYC)."]}